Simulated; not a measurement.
{"material": "amorphous SiO₂/largely crystalline HfO₂ with an oxide layer of 75% Ge and 25% Be", "family": "dipole layers between amorphous silica and largely crystalline hafnia", "design": {"dopant": "Ge", "codopant": "Be", "share": 25}, "added_cations_1e14_per_cm2": {"Be": 1.81, "Ge": 5.44}, "method": "Learned potentials made this structure. NEP89 quenched the two films, and PET-MAD relaxed them, and then, with every mass set to 25 u, melted the middle of the stack at 5000 K, held it at 3200 K for 4.5 ps, cooled it to 1400 K in 9 ps and then to 100 K, and relaxed it. r²SCAN at 500 eV (PAW, Γ point, dipole correction) then relaxed it for up to 12 steps, towards 0.12 eV/Å. Atoms tagged 0 stayed where the potentials put them, and those tagged 2 moved as one body. The undoped stacks' and crystalline oxides' values were calculated beforehand in the DFT code, with the same PAW files. A threshold shift is the vacuum step of a blank, which is the same stack with a layer of HfO₂, less this stack's.", "check_against_measurements": "This method missed its check: for six elements, differences between mean shifts were 0.32 V off, where 0.25 was allowed and predicting no change gives 0.44. That supports a large change's direction, and not its size. The other quantities are unchecked. No measured shift was compared for Be. No measured shift was compared for Ge.", "limits": "There is no silicon channel, gate metal or fixed charge, and the layer was put at the interface by hand. The potentials have no explicit long-range electrostatics. PET-MAD's energies favour large dipoles more than r²SCAN's do, so it probably exaggerates differences between layers. The slab's free faces can set its gap. The melt's height is fixed by an assumed volume for each oxide, which the added thickness mostly repeats.", "note": "This is one small glass. Its step scatters from glass to glass by 0.6 to 1.2 V, depending on the layer, so only the mean of many is a prediction. A state's shares are as the DFT code divides it among the atoms, and another division would give other shares.", "zero_of_the_shifts": "The blank only adds HfO₂ to HfO₂, which should shift nothing, yet its vacuum step lies 0.26 ± 0.05 V from that of the stack with no layer, for an unknown cause. So the zero of these shifts is unsure by about that much, and those from the blank were mostly more negative than the measured ones. This layer's mean shift is negative from the blank and positive from the stack with no layer, so the calculation doesn't show which way it moves a threshold.", "threshold_shift_of_all_cells_V": {"mean": -0.013, "standard_error": 0.083, "cells": 125, "mean_from_the_stack_with_no_layer": 0.26}, "r2SCAN": {"vacuum_step_hafnia_less_silica_eV": -1.902, "slab_gap_eV": 3.681, "highest_filled_state_shares": {"Si": 0.03, "O": 0.95, "Hf": 0.0, "Ge": 0.0, "Be": 0.02}, "lowest_empty_state_shares": {"Si": 0.01, "O": 0.49, "Hf": 0.41, "Ge": 0.08, "Be": 0.0}, "threshold_shift_V": 0.941, "largest_force_left_eV_per_angstrom": 0.742, "dopants": {"Be": {"effective_coordination_number": 3.81, "oxygen_bond_angstrom": 1.614, "share_of_its_oxygens_on_Si": 0.5, "share_of_its_oxygens_on_Hf": 0.62}, "Ge": {"effective_coordination_number": 4.35, "oxygen_bond_angstrom": 1.786, "share_of_its_oxygens_on_Si": 0.43, "share_of_its_oxygens_on_Hf": 0.43}}, "Si_O_Si_bridges": 37, "oxygens_on_one_Si": 22, "O_O_bonds": 0}, "structure_from_the_learned_potentials": {"cell_angstrom": [10.5, 10.5, 29.0], "elements": "Si O Si O O Si Si O Si O O O O Si O Si O O O O Si O Si O O Si Si Si O O O O Si O O Si O O O Si O O O Si O Si O O O O O O O Si Si O O O O O O O Si Si Si O Si O O Si O O Hf Hf Hf Hf Hf O O O Hf Hf O Hf Hf O O O O O O Hf O O O O O O Hf Hf O Hf O O O O O O Hf O O O Hf O Hf O Hf Hf O O O O O Hf O Hf O O O O O Hf Hf O Hf Hf O O O O O O O O Ge Be Ge Be Ge O O Ge O O Ge O O Ge O O O O O O O O", "tags": "1111001010010000000001011110000101010010101000101011001100011111111100112221222221112211211212121111121211121212221211212212121212211221211121221111111111111111111111", "positions_angstrom": [[7.365, 4.839, 9.251], [4.969, 5.962, 11.634], [9.987, 3.141, 13.214], [0.832, 2.348, 13.579], [0.617, 8.298, 5.944], [5.634, 7.336, 8.624], [3.359, 6.356, 16.14], [6.863, 6.361, 9.074], [2.178, 1.49, 13.733], [8.092, 10.269, 8.02], [0.619, 5.64, 6.08], [5.04, 8.072, 9.919], [3.835, 1.949, 5.454], [0.667, 4.243, 6.91], [4.625, 6.351, 7.798], [8.202, 0.136, 6.426], [4.425, 3.103, 7.695], [7.179, 9.641, 5.614], [0.771, 4.534, 8.508], [8.822, 2.155, 8.654], [4.677, 1.736, 8.533], [6.398, 4.031, 10.313], [8.435, 2.931, 7.287], [2.826, 9.435, 9.823], [5.652, 3.991, 13.338], [3.377, 6.146, 11.474], [2.492, 2.072, 10.798], [1.352, 7.004, 6.54], [7.817, 1.752, 6.303], [5.42, 7.312, 5.452], [9.778, 3.491, 6.587], [0.295, 9.169, 10.511], [3.579, 0.453, 6.096], [8.005, 0.492, 10.562], [2.006, 3.444, 6.477], [4.001, 8.917, 10.79], [9.753, 10.49, 5.945], [1.272, 7.04, 8.173], [3.254, 7.83, 11.851], [5.799, 8.831, 6.018], [4.748, 9.882, 11.834], [2.869, 7.014, 5.991], [10.327, 4.57, 12.471], [7.788, 0.97, 9.068], [6.238, 1.427, 8.857], [0.658, 9.84, 6.442], [8.837, 4.963, 9.881], [2.009, 0.063, 5.887], [0.552, 5.969, 10.701], [0.725, 9.852, 8.05], [9.039, 7.489, 11.579], [7.096, 0.952, 12.993], [3.978, 0.544, 7.674], [3.627, 3.347, 6.299], [10.05, 8.716, 11.882], [1.404, 1.042, 10.098], [5.976, 8.555, 7.611], [4.214, 4.76, 5.7], [7.401, 4.099, 7.81], [7.807, 5.364, 12.386], [0.109, 7.999, 17.748], [3.868, 1.935, 9.924], [7.303, 7.793, 15.124], [1.362, 5.847, 9.303], [8.419, 0.801, 12.088], [6.51, 6.382, 14.963], [1.303, 10.013, 9.58], [9.32, 10.029, 12.521], [4.566, 9.791, 5.536], [4.319, 6.324, 6.196], [9.16, 2.232, 12.177], [2.894, 5.945, 9.921], [6.8, 4.203, 22.016], [9.388, 2.45, 23.115], [4.137, 9.452, 23.107], [9.452, 3.48, 16.566], [9.39, 9.45, 23.112], [8.241, 0.703, 23.54], [5.391, 5.951, 21.532], [2.67, 5.952, 21.727], [1.554, 4.203, 22.018], [3.532, 9.449, 19.645], [2.796, 2.522, 18.468], [0.882, 2.37, 19.11], [9.387, 5.949, 23.114], [5.432, 4.206, 23.491], [3.133, 9.595, 17.73], [1.59, 7.935, 19.873], [0.181, 7.705, 23.481], [2.963, 1.56, 12.314], [10.322, 0.666, 18.425], [1.554, 7.703, 22.011], [5.675, 9.468, 18.476], [8.24, 4.203, 23.542], [8.894, 7.588, 15.378], [0.18, 4.198, 23.488], [2.952, 2.209, 14.996], [1.68, 0.351, 19.896], [2.32, 5.984, 19.277], [5.703, 10.218, 13.549], [6.244, 1.636, 18.183], [6.803, 7.698, 22.012], [6.747, 8.63, 16.474], [2.667, 2.455, 21.731], [6.704, 7.601, 19.888], [2.396, 7.197, 15.195], [9.923, 5.351, 16.838], [0.142, 2.445, 21.532], [2.845, 3.352, 16.568], [7.922, 5.949, 21.721], [1.97, 10.418, 14.056], [5.388, 2.461, 21.531], [6.804, 0.703, 22.013], [2.667, 9.453, 21.719], [0.137, 9.353, 19.25], [5.43, 0.704, 23.48], [8.36, 1.243, 18.581], [4.735, 2.768, 19.296], [8.241, 7.696, 23.54], [6.353, 4.161, 19.773], [7.916, 2.454, 21.726], [2.99, 7.706, 23.538], [4.746, 3.062, 17.136], [4.138, 2.454, 23.117], [1.348, 4.308, 19.851], [1.551, 0.702, 22.013], [6.798, 3.745, 15.847], [2.99, 0.701, 23.538], [0.834, 2.92, 16.995], [0.139, 9.454, 21.527], [5.431, 7.703, 23.484], [2.365, 8.515, 13.712], [4.68, 9.273, 16.552], [2.99, 4.206, 23.548], [4.139, 5.953, 23.117], [5.549, 5.978, 19.517], [5.39, 9.448, 21.524], [5.571, 0.693, 15.58], [3.954, 7.326, 19.569], [3.925, 4.745, 19.388], [0.146, 5.948, 21.534], [4.429, 0.77, 19.737], [0.181, 0.698, 23.486], [7.913, 9.45, 21.73], [5.806, 4.81, 14.86], [5.856, 0.372, 19.192], [9.304, 5.744, 11.393], [1.317, 4.703, 11.766], [6.249, 4.807, 11.882], [9.31, 3.439, 14.632], [8.099, 1.764, 16.632], [6.242, 2.116, 16.431], [8.565, 9.517, 18.705], [6.944, 8.752, 13.891], [9.444, 6.989, 16.943], [4.083, 5.017, 15.435], [7.949, 6.862, 17.912], [7.222, 8.437, 18.366], [4.262, 9.108, 14.615], [7.122, 0.666, 20.036], [2.448, 5.463, 12.547], [1.816, 3.488, 10.94], [4.484, 7.24, 16.866], [2.457, 5.501, 17.252], [9.354, 2.972, 18.711], [0.62, 8.204, 12.972]]}, "structure_after_r2SCAN": {"cell_angstrom": [10.5, 10.5, 29.0], "elements": "Si O Si O O Si Si O Si O O O O Si O Si O O O O Si O Si O O Si Si Si O O O O Si O O Si O O O Si O O O Si O Si O O O O O O O Si Si O O O O O O O Si Si Si O Si O O Si O O Hf Hf Hf Hf Hf O O O Hf Hf O Hf Hf O O O O O O Hf O O O O O O Hf Hf O Hf O O O O O O Hf O O O Hf O Hf O Hf Hf O O O O O Hf O Hf O O O O O Hf Hf O Hf Hf O O O O O O O O Ge Be Ge Be Ge O O Ge O O Ge O O Ge O O O O O O O O", "tags": "1111001010010000000001011110000101010010101000101011001100011111111100112221222221112211211212121111121211121212221211212212121212211221211121221111111111111111111111", "positions_angstrom": [[7.319, 4.827, 9.231], [4.889, 5.87, 11.711], [9.858, 2.876, 13.112], [0.595, 1.878, 13.336], [0.617, 8.298, 5.944], [5.634, 7.336, 8.624], [3.072, 5.579, 16.116], [6.863, 6.361, 9.074], [1.938, 0.981, 13.522], [8.092, 10.269, 8.02], [0.619, 5.64, 6.08], [4.981, 8.008, 9.913], [3.835, 1.949, 5.454], [0.667, 4.243, 6.91], [4.625, 6.351, 7.798], [8.202, 0.136, 6.426], [4.425, 3.103, 7.695], [7.179, 9.641, 5.614], [0.771, 4.534, 8.508], [8.822, 2.155, 8.654], [4.677, 1.736, 8.533], [6.3, 4.014, 10.227], [8.435, 2.931, 7.287], [2.812, 9.482, 9.751], [5.502, 3.588, 13.044], [3.337, 6.12, 11.431], [2.486, 2.028, 10.799], [1.352, 7.004, 6.54], [7.817, 1.752, 6.303], [5.42, 7.312, 5.452], [9.778, 3.491, 6.587], [0.364, 9.124, 10.572], [3.579, 0.453, 6.096], [7.918, 0.36, 10.53], [2.006, 3.444, 6.477], [3.945, 8.914, 10.723], [9.753, 10.49, 5.945], [1.272, 7.04, 8.173], [3.16, 7.792, 11.703], [5.799, 8.831, 6.018], [4.72, 9.827, 11.762], [2.869, 7.014, 5.991], [10.255, 4.356, 12.452], [7.788, 0.97, 9.068], [6.238, 1.427, 8.857], [0.658, 9.84, 6.442], [8.785, 4.848, 9.89], [2.009, 0.063, 5.887], [0.505, 5.859, 10.716], [0.725, 9.852, 8.05], [8.932, 7.396, 11.33], [6.987, 0.562, 13.053], [3.978, 0.544, 7.674], [3.627, 3.347, 6.299], [9.957, 8.566, 11.818], [1.343, 1.081, 10.051], [5.976, 8.555, 7.611], [4.214, 4.76, 5.7], [7.401, 4.099, 7.81], [7.713, 5.272, 12.384], [-0.42, 7.306, 17.511], [3.856, 1.917, 9.922], [6.905, 7.172, 14.898], [1.321, 5.838, 9.298], [8.258, 0.594, 12.085], [5.922, 5.882, 14.688], [1.274, 10.027, 9.578], [9.252, 9.874, 12.479], [4.566, 9.791, 5.536], [4.319, 6.324, 6.196], [8.863, 2.098, 12.133], [2.851, 5.847, 9.913], [6.22, 3.386, 21.811], [8.807, 1.633, 22.91], [3.557, 8.635, 22.902], [9.014, 2.794, 16.464], [8.809, 8.632, 22.907], [7.66, -0.114, 23.335], [4.811, 5.134, 21.327], [2.089, 5.135, 21.522], [0.973, 3.386, 21.814], [3.004, 8.66, 19.468], [2.325, 1.682, 18.307], [0.374, 1.543, 18.926], [8.806, 5.132, 22.909], [4.851, 3.388, 23.286], [2.636, 8.722, 17.542], [0.969, 7.097, 19.687], [-0.399, 6.888, 23.276], [2.867, 1.332, 12.244], [9.78, -0.109, 18.204], [0.974, 6.886, 21.806], [5.141, 8.68, 18.255], [7.659, 3.386, 23.338], [8.441, 6.735, 15.21], [-0.4, 3.381, 23.284], [2.558, 1.563, 14.928], [1.14, -0.468, 19.692], [1.745, 5.182, 19.158], [5.577, 9.797, 13.538], [5.709, 0.885, 17.984], [6.222, 6.881, 21.808], [6.295, 7.962, 16.261], [2.086, 1.638, 21.526], [6.126, 6.807, 19.691], [2.393, 6.855, 15.385], [9.477, 4.622, 16.954], [-0.438, 1.628, 21.328], [2.372, 2.634, 16.499], [7.341, 5.132, 21.516], [1.828, 9.872, 13.639], [4.808, 1.644, 21.326], [6.224, -0.114, 21.808], [2.086, 8.636, 21.514], [-0.416, 8.58, 19.046], [4.85, -0.113, 23.275], [7.827, 0.49, 18.386], [4.224, 1.987, 19.165], [7.66, 6.878, 23.335], [5.795, 3.402, 19.589], [7.336, 1.637, 21.521], [2.41, 6.889, 23.333], [4.311, 2.524, 17.051], [3.557, 1.637, 22.912], [0.802, 3.482, 19.662], [0.971, -0.115, 21.808], [6.345, 3.185, 15.676], [2.41, -0.116, 23.334], [0.364, 2.18, 16.888], [-0.441, 8.637, 21.322], [4.851, 6.886, 23.279], [2.162, 7.868, 13.572], [4.151, 8.263, 16.362], [2.41, 3.389, 23.343], [3.558, 5.136, 22.912], [4.959, 5.21, 19.233], [4.809, 8.631, 21.319], [5.15, 0.204, 15.368], [3.361, 6.543, 19.473], [3.348, 3.951, 19.254], [-0.434, 5.131, 21.329], [3.909, -0.038, 19.538], [-0.4, -0.119, 23.282], [7.333, 8.633, 21.526], [5.389, 4.235, 14.648], [5.316, -0.404, 18.948], [9.219, 5.639, 11.383], [1.236, 4.677, 11.793], [6.174, 4.684, 11.828], [9.205, 3.097, 14.564], [7.607, 1.186, 16.469], [5.756, 1.563, 16.286], [8.034, 8.735, 18.562], [6.767, 8.24, 13.717], [8.922, 6.227, 16.816], [3.652, 4.342, 15.188], [7.396, 6.107, 17.716], [6.682, 7.671, 18.195], [4.061, 8.531, 14.394], [6.565, -0.125, 19.826], [2.306, 5.717, 12.623], [1.956, 3.497, 11.098], [4.28, 6.216, 17.022], [2.008, 4.755, 17.071], [8.858, 2.176, 18.594], [0.338, 7.805, 12.953]]}, "run_times": ["melt and quench of 2 cells with the learned potential PET-MAD, 64 runs (166 atoms): 2,776 to 7,722 s each on 4 vCPUs (AMD EPYC, Intel Xeon).", "r²SCAN relaxation, 128 runs (166 atoms): 108 to 814 s each on 16 vCPUs (AMD EPYC, Intel Xeon).", "HSE06 single point, 4 runs (166 atoms): 473 to 689 s each on 16 vCPUs (AMD EPYC)."]}